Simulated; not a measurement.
{"formula": "Pt2ZnIn2", "space_group": "Immm", "property": "relaxed structure and formation energy", "method": {"name": "r²SCAN", "program": "our DFT code", "known_error": "On alloys and other crystals with few anions or none in our tests, it missed measured formation enthalpies by 0.05 eV per atom and volumes by 1.5% on average. Its competing phases and elements may have used any of our builds. Put on one zero, their energies agreed within 0.13 meV per atom in nine of ten, but about one magnetic run in fifty ended in another state."}, "notes": ["A learned potential took the relaxation's first steps, and DFT finished it. No distortion of lower symmetry was looked for, except any that an order of spins or orbitals brings, so the crystal may be unstable against one.", "The values with spin–orbit coupling rest on a further run, with no atom moved. All the others leave it out. In our tests on six compounds, our DFT code and VASP differed by 0.01 eV per atom on average in the coupling's effect on the formation energy.", "The hull is built from a list of measured and predicted phases of these elements, in the same method. Most of those were relaxed by a learned potential and then loosely by DFT, which in a few left the potential's cell as it was.", "In our tests the cohesive energies of 22 transition metals missed by 0.4 eV per atom on average, and a compound carries its elements' errors in proportion.", "The states at the Fermi level are averaged over about 0.1 eV.", "The formation energy is relative to fcc Pt, hcp Zn and tetragonal In."], "caution": "Some of these results are doubtful; see the notes after them.", "structure": {"cell": {"a": 4.133, "b": 5.562, "c": 7.942}, "sites": [["Pt", "4g", 0, 0.258, 0], ["Zn", "2b", 0, 0.5, 0.5], ["In", "4i", 0, 0, 0.3054]], "relaxed_in": "r²SCAN", "before_relaxation": {"source": "a calculated one from the Alexandria database", "space_group": "Immm", "cell": {"a": 4.151, "b": 5.599, "c": 8.111}, "sites": [["Pt", "4g", 0, 0.2596, 0], ["Zn", "2b", 0, 0.5, 0.5], ["In", "4i", 0, 0, 0.3034]]}}, "values": {"formation_energy_eV_per_atom": -0.557, "energy_above_hull_meV_per_atom": 60, "cohesive_energy_eV_per_atom": 4.08, "band_gap_eV": 0.0, "states_at_fermi_level_per_eV_per_atom": 0.3, "unenhanced_sommerfeld_coefficient_mJ_per_K2_per_mol_of_atoms": 0.72, "density_g_per_cm3": 12.46, "volume_Å3_per_atom": 18.26, "magnetic_order": "none", "formation_energy_with_spin_orbit_eV_per_atom": -0.531, "band_gap_with_spin_orbit_eV": 0.0, "states_at_fermi_level_with_spin_orbit_per_eV_per_atom": 0.32, "dimensions_of_bonding": 3, "is_polar": false, "nearest_neighbours_Å": {"Pt–Zn": 2.52, "Pt–In": 2.82}, "neighbours": {"Pt": "2 Zn at 2.52 Å, 2 Pt at 2.69 and 2.87 Å and 6 In (2 at 2.82 and 4 at 2.91 Å)", "Zn": "4 Pt at 2.52 Å and 8 In (4 at 3.18 and 4 at 3.19 Å) [distorted icosahedron]", "In": "6 Pt (2 at 2.82 and 4 at 2.91 Å), 1 In at 3.09 Å and 4 Zn (2 at 3.18 and 2 at 3.19 Å)"}, "lowest_mixture_of_other_formulas": [{"formula": "PtIn2", "space_group": "Fm-3m", "share_of_atoms": 0.6, "formation_energy_eV_per_atom": -0.608, "structure_is_from": "the Materials Project"}, {"formula": "PtZn", "space_group": "P4/mmm", "share_of_atoms": 0.4, "formation_energy_eV_per_atom": -0.632, "structure_is_from": "the Materials Project"}], "energy_above_that_mixture_meV_per_atom": 60}, "notes_on_the_results": {"notes": ["Another structure of this formula, one from Alexandria in space group P-3m1, lies 28 meV per atom below the crystal. That structure has a formation energy of −0.585 eV per atom and 18.6 Å³ per atom, and is listed with 5 atoms in its primitive cell. On its own mesh of k-points, that structure's gap is zero in r²SCAN.", "No lower state came from starting with parallel spins."]}, "run_times": {"relaxation_and_ground_state": ["The learned potential PET-MAD, first guess at the structure, which DFT may not use (5 atoms): 12 s on 4 vCPUs (AMD EPYC).", "Our DFT code, r²SCAN single point, 5 runs (5 atoms): from 5 s (432 k-points, light settings) to 18 s (432 k-points, spin-polarised, light settings) on 4 vCPUs, summing to 51 s.", "Our DFT code, r²SCAN relaxation (5 atoms, 576 k-points, 6 steps): 12 s on 4 vCPUs (AMD EPYC).", "Our DFT code, r²SCAN single point with band energies (5 atoms, 576 k-points, bands at 356 k-points): 10 s on 4 vCPUs (AMD EPYC).", "Our DFT code, r²SCAN single point with density of states (5 atoms, 7×7×7 k-mesh, 14×14×14 k-mesh for the density of states): 17 s on 4 vCPUs (Intel Xeon).", "Our DFT code, r²SCAN+SOC single point with density of states (5 atoms, 7×7×7 k-mesh, 14×14×14 k-mesh for the density of states): 16 s on 16 vCPUs (AMD EPYC).", "Together these used 11 vCPU-minutes."]}}